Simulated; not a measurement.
{"formula": "ZnAl2Te2Se2", "space_group": "C2", "property": "spin–orbit splittings at the band edges", "method": {"name": "r²SCAN with spin–orbit coupling", "program": "dft", "known_error": "In our tests on 11 semiconductors with no atom heavier than tellurium, r²SCAN's split-off energies were typically 5% under the measured ones (in Carrier and Wei, arXiv:cond-mat/0403409), while its gaps are usually too narrow, and its spin splittings have had only one test against measurement (Sakano et al., arXiv:1205.3005)."}, "notes": ["The bands, and so the gap, were made self-consistent with spin–orbit coupling, with no atom moved.", "Coordinates of k are in the reciprocal axes of the conventional cell.", "The remaining notes are on the crystal's structure and ground state.", "The gap in r²SCAN+rVV10 is typically 20 to 30% too narrow, by our tests.", "With spin–orbit coupling a gap in r²SCAN+rVV10 is usually too narrow, so it needn't be nearer the real one than the gap without."], "caution": "Some of these results are doubtful; see the notes after them.", "values": {"r²SCAN_gap_without_the_coupling_eV": 1.95, "r²SCAN_gap_with_the_coupling_eV": 1.83, "valence_top_at": "Γ", "conduction_bottom_at": "near k = (1, 0, −0.51)", "valence_spin_splitting_meV": 0, "valence_spin_splitting_coefficient_α_eV_Å": 0.11, "conduction_spin_splitting_meV": 6, "conduction_spin_splitting_coefficient_α_eV_Å": 0.23}, "structure": {"cell": {"a": 8.093, "b": 11.251, "c": 5.802, "beta": 133.95}, "sites": [["Zn", "2a", 0, 0, 0], ["Al", "2a", 0, 0.4973, 0], ["Al", "2b", 0, 0.2659, 0.5], ["Te", "4c", 0.229, 0.6386, 0.4951], ["Se", "4c", 0.2446, 0.3739, -0.0015]], "relaxed_in": "r²SCAN+rVV10", "starting_structure": "a calculated one from the Open Quantum Materials Database"}, "ground_state": {"method": "r²SCAN+rVV10", "program": "dft", "energy_above_hull_meV_per_atom": 21, "magnetic_order": "none"}, "notes_on_the_results": {"notes": ["Without the coupling, the valence edge at Γ has three levels within 386 meV. With it, the second pair of levels there lies 305 meV lower than the first, and the third 845 meV lower. The closest fit to one threefold level has a split-off energy of 633 meV. That doesn't count as a value, since levels so far apart may be unrelated, and fit by chance.", "Without the coupling, the conduction edge isn't a threefold level that lies clear of the other bands, so it gets no split-off energy.", "Spins at the valence edge: the band's two branches lie within 1 meV of each other. Near Γ they part by 2αk, with a linear coefficient α of 0.11 eV Å along [1 0 2] and under 0.05 across it. The spins mix Rashba's pattern with a radial one. Their component along any one axis makes up at most 82% of their squared length, with each direction of k weighted by its splitting squared. Rashba's pattern makes up 23% of the spins' squared length, with the same weights.", "Spins at the conduction edge: the band's two branches lie 6.1 meV apart. The edge lies 0.013 Å⁻¹ from the zone-boundary point k = (1, 0, −0.5), where time reversal makes them meet, and under 1 meV lower than the band there. Near that point they part by 2αk, with a linear coefficient α of 0.23 eV Å roughly along [1 0 2], 0.11 roughly along [1 0 0], and next to nothing at right angles to both. The spins circle round the point at right angles to k, in Rashba's pattern. Their component along any one axis makes up at most 81% of their squared length, with each direction of k weighted by its splitting squared. Rashba's pattern makes up 88% of the spins' squared length, with the same weights."]}, "run_times": {"this_property": ["r²SCAN single point, 2 runs (7 atoms): 11 s (48 k-points) and 19 s (200 k-points) on 4 vCPUs (AMD EPYC).", "r²SCAN single point with band energies, 2 runs (7 atoms, 48 k-points): 13 s (bands at 20 k-points) and 24 s (bands at 105 k-points) on 4 vCPUs (AMD EPYC).", "r²SCAN+SOC single point with band energies (7 atoms, 48 k-points, with a search for the band edges over many further k-points): 20 s on 16 vCPUs (AMD EPYC).", "Together these used 9.8 vCPU-minutes."]}}